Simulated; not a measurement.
{"formula": "Sc2Ir2Zn", "space_group": "C2/c", "property": "electric field gradients and quadrupole couplings", "method": {"name": "r²SCAN", "program": "dft", "known_error": "These runs use's own PAW data, which differ from the ground state's."}, "notes": ["The gradients are for atoms at rest. Vzz is the tensor's principal value of largest size. A coupling is the size of eQVzz/h, for the isotope's tabulated quadrupole moment Q (Stone, IAEA, INDC(NDS)-0833, 2021).", "Spin–orbit coupling is left out, which can move the gradients at and beside Ir. In our tests it moved some heavy elements' by next to nothing, and Bi's in Bi₂Se₃ by over half."], "caution": "Some of these results are doubtful; see the notes after them.", "values": {"sites": {"Sc": {"Vzz_1e21_V_per_m2": 4.49, "asymmetry": 0.53, "isotope": "45Sc", "quadrupole_coupling_size_MHz": 23.9, "highest_NQR_line_MHz": 4.97}, "Ir": {"Vzz_1e21_V_per_m2": -39.0, "asymmetry": 0.46, "Vzz_axis": "towards a neighbouring Ir", "isotope": "191Ir", "quadrupole_coupling_size_MHz": 770, "highest_NQR_line_MHz": 398}, "Zn": {"Vzz_1e21_V_per_m2": -9.5, "asymmetry": 0.17, "isotope": "67Zn", "quadrupole_coupling_size_MHz": 28.0, "highest_NQR_line_MHz": 8.36}}}, "structure": {"cell": {"a": 9.708, "b": 5.054, "c": 7.659, "beta": 109.18}, "sites": [["Sc", "8f", 0.1458, 0.1571, 0.1488], ["Ir", "8f", 0.1355, 0.3446, 0.5175], ["Zn", "4e", 0, 0.6636, 0.25]], "relaxed_in": "r²SCAN", "starting_structure": "a guess, made by putting other elements into a known structure and scaling its cell"}, "ground_state": {"method": "r²SCAN", "program": "dft", "energy_above_hull_meV_per_atom": 123, "magnetic_order": "none"}, "notes_on_the_results": {"notes": ["By Löwdin's projections in the DFT code, Ir's d orbitals hold 8.25 electrons, and dxy + dx²−y² − (dxz + dyz)/2 − dz² is +0.19, with z along the axis of Vzz. These counts move charge from anions to cations, so they compare only between sites with like neighbours, and to about 0.03 electron. A positive imbalance makes Vzz more positive, but uneven p orbitals, which aren't counted, often outweigh it.", "The gradient at Ir is less sure than the known error says.", "At Sc and Zn, a coarser mesh of k-points may change the gradient by up to a quarter, or by 0.04 × 10²¹ V/m² where it is small."]}, "run_times": {"this_property": ["r²SCAN single point with electric field gradients (10 atoms, 2,673 k-points): 46 s on 16 vCPUs (Intel Xeon).", "r²SCAN single point with electric field gradients on a coarser k-mesh as a check (10 atoms, 1,183 k-points): 54 s on 4 vCPUs (Intel Xeon).", "r²SCAN single point (10 atoms, 540 k-points): 20 s on 16 vCPUs (AMD EPYC).", "Together these used 21 vCPU-minutes."]}}